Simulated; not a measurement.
{"formula": "Ti6Ir7Al16", "space_group": "Fm-3m", "property": "surface energy and work function", "of": {"face": "(1 1 0)", "terminations": ["Ti2Al2, with 2 Al at 0.51 Å beneath it as cut", "Ti2Ir3Al8, with Ti2Al2 at 1.54 Å beneath it as cut"]}, "method": {"name": "r²SCAN on a slab", "program": "dft", "known_error": "In our r²SCAN tests, work functions were 0.2 eV too low on average and up to 0.7 (37 faces of 16 crystals), and five elements' mean surface energies within 21% of measurement; compounds' are untested."}, "notes": ["The surface stress is rough: in our test on one face of a metal, it went from 0.8 to 1.9 N/m with the mesh and the thickness.", "The cut breaks 17.4 Al–Al (2.75 to 3.13 Å), 13.6 Ir–Al (2.47 to 2.65 Å), 11.6 Ti–Al (2.71 to 3.19 Å), 7.8 Ti–Ir (3.14 Å) and 5.8 Ti–Ti (3.03 Å) bonds per nm², for the two new faces together.", "The slab's two sides differ, so its energy and stress are their means, and any pair of numbers is in the order of the terminations.", "The slab is bare and stoichiometric. A learned potential (PET-OMat) chose its cut and starting positions, from which r²SCAN relaxed it, with its middle held. A reconstruction may have been missed, and no other thickness was tried.", "The values leave out spin–orbit coupling."], "structure": {"cell": {"a": 12.08}, "sites": [["Ti", "24e", 0.3226, 0, 0], ["Ir", "4a", 0, 0, 0], ["Ir", "24d", 0, 0.25, 0.25], ["Al", "32f", 0.1203, 0.1203, 0.1203], ["Al", "32f", 0.3417, 0.3417, 0.3417]], "relaxed_in": "r²SCAN", "starting_structure": "a calculated one from the Materials Project", "slab": {"atoms": 87, "thickness_A": 12.8, "surface_cell": {"a": 8.54, "b": 12.08, "gamma": 90.0}}}, "values": {"mean_surface_energy_J_per_m2": 1.95, "work_function_eV": [4.6, 4.59], "mean_tensile_surface_stress_averaged_over_directions_N_per_m": 2.1, "outer_atoms_move_out_from_slab_middle_A": [{"Ti": -0.67, "Al": 0.09}, {"Ti": -0.17, "Al": {"least": 0.0, "greatest": 0.17}, "Ir": {"least": -0.22, "greatest": -0.04}}]}, "ground_state": {"method": "r²SCAN", "program": "dft", "energy_above_hull_meV_per_atom": 33, "magnetic_order": "none"}, "notes_on_the_results": {"notes": ["Another cut of this face gives 1.92 J/m², as the mean of its two sides."]}, "run_times": {"this_property": ["The learned potential PET-OMat, first guess at the structure, which DFT may not use (29 atoms): 10 s on 4 vCPUs (AMD EPYC).", "The learned potential PET-OMat, screening and relaxations of candidate slabs, 4 runs: from 80 s (at most 112 atoms, 1 face) to 3.8 min (at most 200 atoms, 3 faces) on 16 vCPUs (AMD EPYC), summing to 9.0 min.", "r²SCAN relaxation in a fixed cell, 5 runs (cell with vacuum): from 51 s (58 atoms, 25 k-points, 6 steps) to 3.2 min (87 atoms, 15 k-points, 9 steps) on 16 vCPUs (AMD EPYC), summing to 8.0 min.", "r²SCAN single point, 8 runs: from 49 s (29 atoms, 490 k-points) to 2.9 min (87 atoms, 35 k-points, cell with vacuum) on 16 vCPUs (AMD EPYC), summing to 11 min.", "Together these used 7.4 vCPU-hours.", "These runs were for 5 cuts of its faces together."]}}